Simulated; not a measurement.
{"material": "Pm-3m TmAu(110) on I4/mmm TiAl₃(112)", "family": "joints between two conductors", "design": {"substrate": "TiAl3", "film": "TmAu", "fit": 1}, "method": "One abrupt interface between two stoichiometric slabs in vacuum, at 0 K, with the film strained to the substrate. Indices are on the axes of each space group's standard setting. Each crystal was relaxed beforehand in r²SCAN+rVV10 in VASP. The learned potential PET-MAD ranked its faces and endings, and with D3 chose the arrangement, and but for magnetic metals and some other magnets set the film's thinning and inner displacements and each slab's far face, which DFT holds as they are. r²SCAN+rVV10 in our DFT code (PAW, 480 eV, dipole correction) relaxed up to 6 Å on each side of the interface, and the same atoms of each slab alone, for up to three pairs of endings. The values are those of the pair with the highest work of separation less the cost of its two cuts, which is the potential's less what the bare slabs gain in DFT.", "check_against_measurements": {"summary": "The works were compared with published values for 30 pairs. The 6 pairs of solid elements, whose values rest on estimated surface energies, were 0.27 J/m² off (root mean square), but the 24 of a metal on a carbide, nitride or boride, mostly measured as liquid drops and then raised by 28% (the median by which the solid metals' calculated surface energies exceed their liquids' measured surface tensions), were 1.3 J/m² too high on average, and their differences hardly beat predicting none (1.15 against 1.26 J/m²). The work functions of 41 faces, nearly all of elements, were 0.31 eV off, and 0.11 eV too low on average. Works between other compounds, and the distance, are unchecked. About a fifth of the library was added after this comparison: most of its magnets, ordered alloys and semimetals, every crystal of over 24 atoms, and those with Pr, Nd or a noble gas.", "properties": {"work of separation": {"bar": "missed, with an error in a change of 1.18 J/m², against a bar of 0.45 and 1.44 for predicting no change", "least_change_taken_as_resolved": "1.45 J/m²"}, "contact potential": {"bar": "missed, with an error in a change of 0.41 eV, against a bar of 0.30 and 0.82 for predicting no change", "least_change_taken_as_resolved": "0.45 eV"}}}, "known_limit": "Where our DFT code holds a lanthanide's 4f shell in the core, it uses pslibrary's PAW files with an added f projector. That projector was set by agreement with VASP, so a repeat in VASP isn't wholly independent.", "warnings": ["The 4f electrons of Tm are held in the core, as for a trivalent atom, by pslibrary's PAW files with an added f projector that was set by agreement with VASP.", "Nothing tests whether the two crystals would react, or whether this interface could be grown. Other faces, endings or oxygen contents can give very different values."], "substrate": {"formula": "TiAl3", "space_group": "I4/mmm", "lattice_lengths_A": [3.816, 3.816, 8.548], "face": "(112)", "cells_in_the_ending": 1, "outer_planes_before_relaxing": "TiAl₃, TiAl₃ at 2.3 Å", "bare_work_function_eV": 4.23}, "film": {"formula": "TmAu", "space_group": "Pm-3m", "lattice_lengths_A": [3.51, 3.51, 3.51], "face": "(110)", "cells_in_the_ending": 1, "outer_planes_before_relaxing": "TmAu, TmAu at 2.5 Å", "note": "The lattice lengths are the unstrained crystal's, and the bare levels the strained film's.", "bare_work_function_eV": 3.49}, "fit": "3 cells of TmAu(110) on 2 of TiAl₃(112), with [1-10] along [11-1], in 54.5 Å² and 78 atoms; the film is strained by +2.5% and +1.8% in the plane and −2.1% along its normal", "values": {"work_of_separation_J_per_m2": 2.51, "shortest_distance_across_A": 2.61, "contact_potential_eV": -0.73}, "standard_errors": {}, "definitions": {"work_of_separation_J_per_m2": "The energy to part the interface into two relaxed slabs, with the film still strained.", "shortest_distance_across_A": "The shortest distance between an atom of the substrate and one of the film.", "contact_potential_eV": "The film's work function less the substrate's, on the bare faces that join."}, "search": ["the learned potential PET-MAD, with D3's dispersion, relaxed 32 placings, and has a work of separation of 2.54 J/m² for this one", "TiAl₃ ends, before relaxing and in one cell of its face, in TiAl₃, TiAl₃ at 2.3 Å", "TmAu ends, before relaxing and in one cell of its face, in TmAu, TmAu at 2.5 Å", "the potential has no spin, and was given Y in place of Tm"], "other_endings": [], "bonding": "shortest distance across 2.61 Å (Au–Al, the film's atom first); contacts within 1.17 times their covalent radii and 0.7 Å of both atoms' shortest: Au–Al 5.5 per nm² at 2.61–2.83 Å, Au–Ti 3.7 per nm² at 2.78 Å, Tm–Al 12.8 per nm² at 2.92–3.41 Å, Tm–Ti 3.7 per nm² at 3.12–3.13 Å", "structure": {"cell_A": [[5.054, 0.0, 0.0], [0.0, 10.792, 0.0], [0.0, 0.0, 38.4]], "symbols": "Ti Al Al Al Ti Al Al Al Ti Al Al Al Ti Al Al Al Ti Al Al Al Ti Al Al Al Ti Al Al Al Ti Al Al Al Ti Al Al Al Ti Al Al Al Ti Al Al Al Ti Al Al Al Tm Au Tm Au Tm Au Tm Au Tm Au Tm Au Tm Au Tm Au Tm Au Tm Au Tm Au Tm Au Tm Au Tm Au Tm Au", "substrate_atoms": 48, "positions_from_the_learned_potential_A": [[2.91, 2.7, 7.28], [2.72, 0.0, 7.18], [0.32, 1.39, 7.23], [0.32, 4.01, 7.23], [4.33, 0.0, 9.47], [4.36, 2.7, 9.54], [1.81, 4.05, 9.5], [1.81, 1.35, 9.5], [0.73, 2.7, 11.78], [0.73, 10.79, 11.78], [3.26, 1.35, 11.78], [3.26, 4.05, 11.78], [2.17, -0.0, 14.07], [2.17, 2.7, 14.07], [4.7, 4.05, 14.07], [4.7, 1.35, 14.07], [3.66, 2.7, 16.34], [3.62, 10.78, 16.32], [1.09, 1.34, 16.32], [1.09, 4.05, 16.32], [5.03, 0.01, 18.59], [0.25, 2.7, 18.67], [2.66, 4.03, 18.49], [2.66, 1.37, 18.49], [2.91, 8.1, 7.28], [2.72, 5.4, 7.18], [0.32, 6.78, 7.23], [0.32, 9.41, 7.23], [4.33, 5.4, 9.47], [4.36, 8.09, 9.54], [1.81, 9.44, 9.5], [1.81, 6.74, 9.5], [0.73, 8.09, 11.78], [0.73, 5.4, 11.78], [3.26, 6.75, 11.78], [3.26, 9.44, 11.78], [2.17, 5.4, 14.07], [2.17, 8.09, 14.07], [4.7, 9.44, 14.07], [4.7, 6.75, 14.07], [3.61, 8.09, 16.39], [3.62, 5.41, 16.32], [1.09, 6.75, 16.36], [1.09, 9.44, 16.37], [5.04, 5.39, 18.59], [4.99, 8.1, 18.7], [2.49, 9.49, 18.69], [2.49, 6.7, 18.68], [1.52, 0.9, 31.22], [4.04, 2.69, 30.96], [4.05, 0.89, 28.63], [1.52, 2.69, 28.78], [1.52, 0.89, 26.13], [4.05, 2.69, 26.13], [4.09, 0.9, 23.52], [1.57, 2.7, 23.72], [1.55, 0.85, 21.16], [3.96, 2.67, 20.87], [1.52, 4.49, 31.22], [4.04, 6.29, 30.96], [4.05, 4.49, 28.63], [1.52, 6.29, 28.78], [1.52, 4.49, 26.13], [4.05, 6.28, 26.13], [4.08, 4.47, 23.53], [1.61, 6.27, 23.72], [1.55, 4.51, 21.17], [4.01, 6.35, 21.02], [1.52, 8.09, 31.22], [4.04, 9.89, 30.96], [4.05, 8.09, 28.63], [1.52, 9.89, 28.78], [1.52, 8.08, 26.13], [4.05, 9.88, 26.13], [4.09, 8.08, 23.65], [1.62, 9.91, 23.72], [1.49, 8.08, 21.26], [4.01, 9.81, 21.02]], "relaxed_positions_A": [[2.91, 2.7, 7.28], [2.72, 0.0, 7.18], [0.32, 1.39, 7.23], [0.32, 4.01, 7.23], [4.33, 0.0, 9.47], [4.36, 2.7, 9.54], [1.81, 4.05, 9.5], [1.81, 1.35, 9.5], [0.73, 2.7, 11.78], [0.73, 10.79, 11.78], [3.26, 1.35, 11.78], [3.26, 4.05, 11.78], [2.17, 0.0, 14.07], [2.17, 2.7, 14.07], [4.7, 4.05, 14.07], [4.7, 1.35, 14.07], [3.64, 2.7, 16.35], [3.62, 10.78, 16.34], [1.08, 1.35, 16.32], [1.08, 4.05, 16.32], [5.01, -0.01, 18.63], [0.18, 2.7, 18.73], [2.62, 4.03, 18.51], [2.62, 1.37, 18.51], [2.91, 8.1, 7.28], [2.72, 5.4, 7.18], [0.32, 6.78, 7.23], [0.32, 9.41, 7.23], [4.33, 5.4, 9.47], [4.36, 8.09, 9.54], [1.81, 9.44, 9.5], [1.81, 6.74, 9.5], [0.73, 8.09, 11.78], [0.73, 5.4, 11.78], [3.26, 6.75, 11.78], [3.26, 9.44, 11.78], [2.17, 5.4, 14.07], [2.17, 8.09, 14.07], [4.7, 9.44, 14.07], [4.7, 6.75, 14.07], [3.6, 8.09, 16.4], [3.62, 5.41, 16.34], [1.08, 6.75, 16.37], [1.08, 9.44, 16.37], [5.01, 5.41, 18.63], [4.98, 8.09, 18.75], [2.48, 9.5, 18.7], [2.48, 6.69, 18.7], [1.58, 0.9, 31.04], [4.1, 2.7, 30.78], [4.11, 0.89, 28.45], [1.58, 2.69, 28.6], [1.59, 0.89, 25.94], [4.11, 2.69, 25.94], [4.15, 0.9, 23.48], [1.69, 2.69, 23.59], [1.56, 0.85, 21.18], [3.92, 2.69, 20.98], [1.58, 4.49, 31.04], [4.1, 6.29, 30.78], [4.11, 4.49, 28.45], [1.58, 6.29, 28.6], [1.59, 4.49, 25.94], [4.11, 6.29, 25.94], [4.15, 4.48, 23.48], [1.76, 6.28, 23.61], [1.55, 4.53, 21.18], [3.98, 6.3, 21.05], [1.58, 8.09, 31.04], [4.1, 9.89, 30.78], [4.11, 8.09, 28.45], [1.58, 9.89, 28.6], [1.59, 8.08, 25.94], [4.11, 9.88, 25.94], [4.16, 8.09, 23.55], [1.76, 9.89, 23.61], [1.54, 8.09, 21.25], [3.99, 9.87, 21.05]], "largest_force_eV_per_A": 0.052}, "run_times": ["structure search with the learned potential PET-MAD and D3 (78 atoms): 114 s on 16 vCPUs (AMD EPYC).", "r²SCAN+rVV10 relaxation of a slab in our DFT code, 3 runs (30 to 78 atoms): 25 to 299 s each on 16 vCPUs (AMD EPYC, Intel Xeon).", "r²SCAN+rVV10 single point of a slab in our DFT code, 3 runs (30 to 78 atoms): 38 to 95 s each on 16 vCPUs (AMD EPYC, Intel Xeon)."]}